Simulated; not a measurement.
{"property": "charge levels of a point defect", "host": "crystalline InGaZnO₄, with Ga and Zn ordered in rows", "formula": "InGaZnO4", "space_group": "P2/m", "defect": "a vacancy of In", "symbol": "v_In", "method": "The defects' values and the gaps are calculated by DFT, and not measured. The main ones are the hybrid HSE06's, with PBE0's and r²SCAN's beside them where those were obtained. The program is the DFT code, a plane-wave PAW code, at 420 eV, with one mean-value k-point in each supercell. In every functional the cell is held at r²SCAN's lattice, and the host's sites and the distances between them are r²SCAN's. At each charge r²SCAN relaxed many starts in the small cell (sites, bonds made or broken, spins and random moves), and the best of those in the main cell. HSE06 then relaxed the best few at the charges that might be stable, with further starts where a carrier might settle on one atom. PBE0, whose gap is wider, relaxed HSE06's lowest states again. Charged cells have Kumagai and Oba's correction (Phys. Rev. B 89, 195205), by our own code, with the static permittivity. Band edges are the perfect crystal's in the same functional, a hybrid's from a coarse mesh plus r²SCAN's change to a fine one, and they aren't shifted to the measured gap. As a check of the size, r²SCAN's lowest structures were relaxed again in the large cell. There is no spin–orbit coupling, dispersion term or vibrational energy. Each run's spin is collinear and fixed. Open shells with no net spin were tried only on dangling bonds in a covalent crystal, or where some moments had turned over by themselves. Holes on separate anions were mostly tried only with parallel spins, so their net spin is undecided.", "known_error": "Against 60 measured levels of pairs, most of them in Si and none a deep one in an oxide, this method's HSE06 missed by 0.09 eV on average and by at most 0.42, so close levels or spins may be in the wrong order, and 14 of the 60 came out metastable or at or beyond a band's edge. Against 18 measured binding energies HSE06 missed by 0.21 eV on average and by at most 0.74, nearly always binding too strongly. Other functionals' values weren't checked against measurements. Levels in wide-gap oxides and nitrides are probably less sure, since they move with the share of exact exchange. The large cell moved about 95% of r²SCAN's levels and bindings by 0.09 eV or less, though it tends to move a layered host's further. Searching 61 defects again, with three times the random moves, found a lower state in HSE06 for 5 of them, by 0.2 to 0.5 eV, and at 7 of 183 stable charges.", "definitions": "Each charge has the lowest sites, shape and spin that were found for it, so a level may join states on unlike sites. Levels are thermodynamic. Stable charges, structures and unlabelled values are HSE06's. A level at or just beyond an edge is of a localised state, and may lie inside the real gap, above all where HSE06's is too narrow. Another functional's values are for the same charges, from its own valence band, and may lie outside its own gap. They're left out where no such state was obtained in it, or its lowest isn't counted. A state isn't counted if a carrier has over 30% of its weight spread on the far half of the atoms, so shallow, hydrogen-like levels are missing, and such a donor or acceptor shows as charged across the gap. Nor is one in which the host breaks down at an extreme charge, by joining its anions with more holes than the parts bring or by further atoms leaving their sites, though most that have a milder charge's shape do count, as do most pairs with v_O at +2. Such states weren't searched in full. A state's energy is its cell's less the perfect cell's, with its electrons exchanged at the valence band's top and no reservoir for its atoms. Its nearest atoms are in Å from its middle. An atom's moment is the spin in its share of the cell, which can be a neighbour's dangling bond's. A small v is a vacancy.", "notes_with_values_in_HSE06_unless_they_name_another_method": ["Some of these results are doubtful; see the notes after them."], "band_gap_eV": {"HSE06": 2.98, "PBE0": 3.68, "r2SCAN": 1.78}, "stable_charges_in_HSE06": [0, -2, -3], "charge_transition_levels": [{"transition": "(0/-2)", "above_valence_band_eV": {"HSE06": 1.38, "PBE0": 1.76, "r2SCAN": 0.25, "r2SCAN_in_the_large_cell": 0.26}, "below_conduction_band_in_HSE06_eV": 1.6}, {"transition": "(-2/-3)", "above_valence_band_eV": {"HSE06": 1.45, "PBE0": 1.84, "r2SCAN": 0.7, "r2SCAN_in_the_large_cell": 0.71}, "below_conduction_band_in_HSE06_eV": 1.53}], "levels_of_metastable_charges_between": [{"transition": "(0/-1)", "above_valence_band_eV": {"HSE06": 1.49, "PBE0": 1.86, "r2SCAN": 0.08, "r2SCAN_in_the_large_cell": 0.11}, "below_conduction_band_in_HSE06_eV": 1.49}, {"transition": "(-1/-2)", "above_valence_band_eV": {"HSE06": 1.27, "PBE0": 1.66, "r2SCAN": 0.43, "r2SCAN_in_the_large_cell": 0.41}, "below_conduction_band_in_HSE06_eV": 1.71}], "states": [{"method": "HSE06", "charge": 0, "stable_for_fermi_levels_eV": [0.0, 1.38], "net_spin_μB": 1, "structure": "One O lies between the sites, with 1 O at 1.30 Å, 1 Zn at 2.22 Å and 1 In at 2.39 Å. One O lies between the sites, with 1 O at 1.30 Å and 1 In at 2.41 Å. A 4-fold site of O is empty, 2.36 Å from the O and 1.08 Å from the O. A 6-fold site of In is empty, 1.85 Å from the O and 1.83 Å from the O. A 4-fold site of O is empty, 1.00 Å from the O and 2.27 Å from the O. Those two atoms are 1.30 Å apart. Its largest moments, in μB, are 0.50 on O and 0.47 on O.", "energy_eV": {"HSE06": 5610.465}, "of_which_Kumagai_Oba_correction_eV": 0, "nearest_atoms": ["O 0.64 0.41 0.29", "O -0.01 -0.71 0.31", "Ga -0.74 -1.41 2.40", "Zn 0.86 1.34 2.30", "O -2.50 -0.65 -1.91", "In 2.61 0.32 -1.05", "In 0.86 3.40 -1.10", "In 0.99 -2.40 -1.10", "In -2.56 -2.46 -1.01", "O -0.71 2.50 -2.08", "O -2.23 -2.31 1.94", "O -2.61 1.46 0.33", "O 1.22 -0.67 -2.23", "O -0.87 0.45 2.55", "O 2.51 2.30 -1.84", "O -0.75 -3.29 -1.87", "O 0.84 -2.40 2.33", "O 2.62 -1.55 0.04", "O 2.58 0.45 2.44", "O 0.96 3.26 2.42"], "next_state_found": {"method": "HSE06", "higher_by_eV": {"HSE06": 0.04}, "net_spin_μB": 1, "structure": "One O lies between the sites, with 1 O at 1.30 Å and 1 In at 2.25 Å. A 4-fold site of O is empty, 1.89 Å from the O. A 6-fold site of In is empty, 1.63 Å from the O. The two empty sites are 2.15 Å apart. Of the host's other atoms, these have drawn together: In–O from 3.38 to 2.31 Å. Its largest moments, in μB, are 0.54 on O and 0.41 on O."}}, {"method": "HSE06", "charge": -1, "stable_for_fermi_levels_eV": null, "net_spin_μB": 2, "structure": "A 6-fold site of In is empty. Its largest moments, in μB, are 0.93 on O and 0.93 on O.", "energy_eV": {"HSE06": 5611.955}, "of_which_Kumagai_Oba_correction_eV": 0.312}, {"method": "HSE06", "charge": -2, "stable_for_fermi_levels_eV": [1.38, 1.45], "net_spin_μB": 1, "structure": "A 6-fold site of In is empty. Its largest moments, in μB, are 0.93 on O.", "energy_eV": {"HSE06": 5613.224}, "of_which_Kumagai_Oba_correction_eV": 0.878, "nearest_atoms": ["O -1.81 -1.03 -1.14", "O 1.86 1.07 1.09", "O -0.04 -2.11 1.18", "O -1.86 1.03 1.20", "O 0.01 2.15 -1.21", "O 1.87 -1.06 -1.23"], "next_state_found": {"method": "HSE06", "higher_by_eV": {"HSE06": 0.17}, "net_spin_μB": 1, "structure": "A 6-fold site of In is empty. Its largest moments, in μB, are 0.90 on O."}}, {"method": "HSE06", "charge": -3, "stable_for_fermi_levels_eV": [1.45, 2.98], "net_spin_μB": 0, "structure": "A 6-fold site of In is empty.", "energy_eV": {"HSE06": 5614.673}, "of_which_Kumagai_Oba_correction_eV": 1.695, "nearest_atoms": ["O -1.87 -1.07 -1.10", "O 1.87 1.07 1.10", "O -0.02 -2.16 1.21", "O 0.02 2.16 -1.21", "O -1.90 1.07 1.23", "O 1.90 -1.07 -1.23"], "next_state_found": {"method": "HSE06", "higher_by_eV": {"HSE06": 0.16}, "net_spin_μB": 0, "structure": "A 6-fold site of In is empty."}}], "search": {"charges_tried": [-5, -4, -3, -2, -1, 0, 1], "r2SCAN_relaxations_in_the_small_cell": 345, "r2SCAN_relaxations_in_the_main_cell": 30, "HSE06_relaxations": 23}, "host_crystal": {"lattice": "relaxed in r²SCAN", "primitive_cell_Å": ["6.6339 0.0247 0.0277", "-1.6478 2.8541 0.0000", "1.6985 0.9806 8.6079"], "atoms_Å": ["Ga 1.6543 2.8578 0.0470", "In 1.6927 2.8800 5.5759", "Ga 0.0327 1.9216 2.4968", "O 1.6350 2.8467 2.2002", "O 0.0520 1.9327 0.3436", "O 6.6606 1.9428 4.4664", "O 5.0066 0.9878 6.7130", "Zn 1.6929 0.9774 8.5639", "In 5.0097 2.8923 5.5897", "Zn 3.3403 1.9285 2.5878", "O 5.0529 2.9173 2.3209", "O 3.2680 1.8868 0.2505", "O 3.3670 1.9440 4.5695", "O 1.6662 0.9620 6.5822"], "static_permittivity_in_r2SCAN_xx_yy_zz": [9.2, 9.1, 17.2], "supercells": {"small": {"atoms": 84, "nearest_image_Å": 9.9}, "main": {"atoms": 168, "nearest_image_Å": 13.2, "matrix": [[-2, -3, 1], [0, 3, -1], [-1, -3, -1]], "k_point": [0.147, 0.187, -0.292]}, "large": {"atoms": 336, "nearest_image_Å": 17.3}}}, "notes_on_the_results": {"notes_with_values_in_HSE06_unless_they_name_another_method": ["v_In(0) has more of the host's atoms off their sites than at -3, so its further carriers may be held by the rearranged host as much as by the defect.", "v_In(+1) has a state in which atoms of the host have joined or left their sites to take the further holes, which isn't counted. It would lie under the less positive charges for a Fermi level below 0.60 eV."]}, "run_times": ["search of many r²SCAN relaxations, four at a time, in the small cell, 7 runs (83 atoms): 428 to 2,908 s each on 16 vCPUs (AMD EPYC).", "r²SCAN relaxation, in the main cell, 31 runs: 81 to 321 s each on 8 vCPUs (AMD EPYC).", "HSE06 band edges, in the primitive cell (14 atoms): 20 s on 32 vCPUs (AMD EPYC).", "r²SCAN band edges, in the primitive cell, 2 runs (14 atoms): 8 to 75 s each on 32 vCPUs (AMD EPYC).", "HSE06 relaxation, in the main cell, 24 runs: 7 to 31 s each on one H100.", "r²SCAN relaxation, in the large cell: 64 s on 32 vCPUs (AMD EPYC).", "r²SCAN relaxation, in the large cell, 4 runs: 7 to 14 s each on one H100.", "PBE0 relaxation, in the main cell, 5 runs: 6 to 12 s each on one H100.", "PBE0 band edges, in the primitive cell (14 atoms): 19 s on 32 vCPUs (AMD EPYC)."]}